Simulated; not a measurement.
{"material": "amorphous B₀.₉Hf₀.₁O₁.₅₅ on Si", "family": "amorphous insulators on silicon, germanium and other cubic channels", "design": {"channel": "Si", "host": "B", "guest": "Hf", "share": 0.1, "nitrogen": 0}, "what": "one periodic stack of amorphous B₀.₉Hf₀.₁O₁.₅₅ and Si(001), with two interfaces", "formula": "Hf5B50O101Si88", "method": "A stack is periodic, with two abrupt interfaces on Si(001), and has no native oxide, interlayer, hydrogen or fixed charge. The insulator has just enough extra anions to take the electrons of the faces' cut bonds. The insulator was melted and quenched between the faces by the learned potential PET-MAD, with every mass set to 25 u, under restraints that keep the channel whole, its back bonds free of anions, the anions apart and the film unpolarised. Then r²SCAN relaxed it for up to about eight steps at one k-point, with the channel's inner planes held, and lined up the two sides by the potentials at their atoms. The insulator's edges are medians over 6 cells of the glass alone, which PET-MAD quenched and r²SCAN relaxed. They are from PBE0 with 1/ε∞ of exact exchange, in one snapshot of PET-MAD's zero-point and 300 K vibrations. The channel's edges are HSE06's at r²SCAN's lattice, with the valence edge raised as spin–orbit coupling raises r²SCAN's. The code is our DFT code, but for the channel's lattice and spin–orbit shift and the glass's ε∞, which are VASP's.", "check_against_measurements": {"summary": "This method failed its check, against internal photoemission from one group on 12 channels and photoemission from seven groups on silicon. Between channels, a change in the insulator's conduction edge over the channel's valence edge was 0.68 eV off (root mean square), where 0.5 was allowed and predicting no change gives 0.70. A change of insulator was 0.69 eV off for electrons, against 0.64, and 0.87 for holes, against 0.92. Without silica, both were about twice as far off as predicting no change. Against internal photoemission, the conduction edges of insulators other than silica lay 0.5 eV too low on silicon, on average, and 0.5 eV too high on germanium. Barriers for holes were 0.7 eV too high on average, and Al₂O₃'s and HfO₂'s on silicon 0.9 to 2.3 eV too high. Nine of the alloy channels weren't compared, SiGe among them. The channel's gap, which the barrier for electrons subtracts, is unchecked, as are the density, the permittivity and the bonds.", "properties": {}}, "caveats": ["The potential feels no long-range field, and it sets where the ions near the interface end up, and so the interface's dipole. Melting eight pairs again in r²SCAN moved their mean barriers by up to 0.7 eV, and the standard errors leave that out.", "A stack has a gap if r²SCAN gives it over 0.3 eV at its one k-point. The others are averaged in, and the mean is unsound if they are the majority.", "By our own rule, a cell is partly crystallised if its cations' strongest Bragg peak is over half a perfect crystal's. Glassy ones have 0.15 to 0.4 of it, and some lie between.", "The hybrid's gaps of these glasses can miss those of real films by about 2 eV either way. Silica's is 9.9 eV against a measured 8.9 (Afanas'ev and Stesmans, 2000)."], "this_stack": {"electron_barrier_ev": 3.081, "hole_barrier_ev": 5.272, "r2scan_gap_at_one_k_point_ev": 0.566}, "mean_of_all_stacks": {"electron_barrier_ev": 2.828, "hole_barrier_ev": 5.524, "percent_with_a_gap": 100.0}, "partly_crystallised": false, "strongest_bragg_peak_of_the_cations": 0.131, "mean_atom_of_the_channel_faces": {"bonds_to_insulator_anions": 2.062, "bonds_to_insulator_cations": 0.0, "bonds_along_the_face": 0.0, "share_with_under_four_bonds": 0.062}, "largest_force_left_ev_angstrom": 0.365, "quench_ps": 13.8, "structure_from_learned_potential": {"lattice_angstrom": [[10.88, 0.0, 0.0], [0.0, 10.88, 0.0], [0.0, 0.0, 33.638]], "sites_fractional": [["Si", 0.0091, 0.9925, 0.4047], ["Si", 0.2877, 0.2836, 0.4038], ["Si", 0.0153, 0.5207, 0.397], ["Si", 0.2322, 0.7086, 0.404], ["Si", 0.5247, 0.0317, 0.4055], ["Si", 0.7396, 0.2269, 0.4032], ["Si", 0.514, 0.4881, 0.4099], ["Si", 0.7199, 0.7145, 0.4043], ["Si", 0.1319, 0.3741, 0.3634], ["Si", 0.3825, 0.1321, 0.3637], ["Si", 0.1378, 0.8701, 0.3656], ["Si", 0.3842, 0.6115, 0.3653], ["Si", 0.6326, 0.375, 0.3649], ["Si", 0.8845, 0.1198, 0.3648], ["Si", 0.6237, 0.8751, 0.3676], ["Si", 0.8726, 0.6328, 0.361], ["Si", 0.002, 0.2508, 0.3241], ["Si", 0.2553, 0.0021, 0.3248], ["Si", 0.0041, 0.7564, 0.3233], ["Si", 0.2537, 0.5006, 0.3229], ["Si", 0.5059, 0.2535, 0.3231], ["Si", 0.7501, 0.9975, 0.3251], ["Si", 0.4976, 0.7513, 0.3254], ["Si", 0.7524, 0.4999, 0.323], ["Si", 0.125, 0.125, 0.283], ["Si", 0.375, 0.375, 0.283], ["Si", 0.125, 0.625, 0.283], ["Si", 0.375, 0.875, 0.283], ["Si", 0.625, 0.125, 0.283], ["Si", 0.875, 0.375, 0.283], ["Si", 0.625, 0.625, 0.283], ["Si", 0.875, 0.875, 0.283], ["Si", 0.0, 0.0, 0.2426], ["Si", 0.25, 0.25, 0.2426], ["Si", 0.0, 0.5, 0.2426], ["Si", 0.25, 0.75, 0.2426], ["Si", 0.5, 0.0, 0.2426], ["Si", 0.75, 0.25, 0.2426], ["Si", 0.5, 0.5, 0.2426], ["Si", 0.75, 0.75, 0.2426], ["Si", 0.125, 0.375, 0.2021], ["Si", 0.375, 0.125, 0.2021], ["Si", 0.125, 0.875, 0.2021], ["Si", 0.375, 0.625, 0.2021], ["Si", 0.625, 0.375, 0.2021], ["Si", 0.875, 0.125, 0.2021], ["Si", 0.625, 0.875, 0.2021], ["Si", 0.875, 0.625, 0.2021], ["Si", 0.0, 0.25, 0.1617], ["Si", 0.25, 0.0, 0.1617], ["Si", 0.0, 0.75, 0.1617], ["Si", 0.25, 0.5, 0.1617], ["Si", 0.5, 0.25, 0.1617], ["Si", 0.75, 0.0, 0.1617], ["Si", 0.5, 0.75, 0.1617], ["Si", 0.75, 0.5, 0.1617], ["Si", 0.125, 0.125, 0.1213], ["Si", 0.375, 0.375, 0.1213], ["Si", 0.125, 0.625, 0.1213], ["Si", 0.375, 0.875, 0.1213], ["Si", 0.625, 0.125, 0.1213], ["Si", 0.875, 0.375, 0.1213], ["Si", 0.625, 0.625, 0.1213], ["Si", 0.875, 0.875, 0.1213], ["Si", 0.0014, 0.9961, 0.0813], ["Si", 0.2543, 0.246, 0.08], ["Si", 0.0006, 0.4946, 0.0797], ["Si", 0.2461, 0.7569, 0.0821], ["Si", 0.4963, 0.9981, 0.0807], ["Si", 0.7519, 0.2522, 0.0806], ["Si", 0.501, 0.4971, 0.0816], ["Si", 0.7534, 0.7472, 0.0807], ["Si", 0.1312, 0.3694, 0.0391], ["Si", 0.3678, 0.1114, 0.038], ["Si", 0.1304, 0.8811, 0.0405], ["Si", 0.3691, 0.6247, 0.0448], ["Si", 0.6247, 0.3758, 0.04], ["Si", 0.8784, 0.1236, 0.0418], ["Si", 0.6295, 0.8801, 0.0413], ["Si", 0.8726, 0.6192, 0.0396], ["Si", 0.0275, 0.2179, 0.0018], ["Si", 0.2505, 0.04, 0.9798], ["Si", 0.0194, 0.7332, 0.0045], ["Si", 0.2282, 0.5278, 0.0025], ["Si", 0.5172, 0.2269, 0.004], ["Si", 0.7306, 0.027, 0.0016], ["Si", 0.5242, 0.7222, 0.0109], ["Si", 0.7249, 0.5191, 0.998], ["B", 0.5052, 0.5051, 0.4886], ["O", 0.1179, 0.1095, 0.9846], ["O", 0.3239, 0.1166, 0.9449], ["O", 0.6883, 0.5607, 0.7979], ["O", 0.6645, 0.0741, 0.5496], ["O", 0.3326, 0.7161, 0.7614], ["B", 0.3756, 0.8223, 0.778], ["O", 0.3087, 0.9281, 0.7768], ["O", 0.5587, 0.4725, 0.714], ["B", 0.6351, 0.563, 0.6145], ["O", 0.2592, 0.0124, 0.4719], ["O", 0.2971, 0.5, 0.96], ["O", 0.495, 0.2024, 0.7873], ["O", 0.9012, 0.6945, 0.9037], ["O", 0.2459, 0.906, 0.9577], ["O", 0.5679, 0.5129, 0.6445], ["B", 0.1237, 0.8149, 0.8692], ["B", 0.1784, 0.5427, 0.5865], ["O", 0.2535, 0.7296, 0.6701], ["O", 0.7242, 0.1945, 0.6052], ["B", 0.3859, 0.8477, 0.5389], ["B", 0.6762, 0.4241, 0.7192], ["O", 0.7177, 0.3919, 0.7551], ["Hf", 0.1128, 0.2536, 0.7382], ["O", 0.9544, 0.787, 0.9652], ["O", 0.7798, 0.9685, 0.9611], ["O", 0.3245, 0.5291, 0.8294], ["O", 0.2792, 0.2182, 0.7706], ["Hf", 0.2228, 0.0369, 0.813], ["B", 0.5213, 0.1366, 0.8217], ["B", 0.7344, 0.0172, 0.5221], ["O", 0.8955, 0.4024, 0.5668], ["O", 0.3841, 0.3907, 0.4139], ["B", 0.3803, 0.9799, 0.4772], ["B", 0.2593, 0.2522, 0.6526], ["O", 0.3623, 0.5517, 0.8967], ["B", 0.7307, 0.6469, 0.8238], ["B", 0.3793, 0.2505, 0.7904], ["O", 0.3997, 0.5859, 0.6833], ["O", 0.4467, 0.6163, 0.4797], ["O", 0.8477, 0.1585, 0.6614], ["O", 0.9236, 0.1856, 0.8358], ["O", 0.7322, 0.3622, 0.8241], ["O", 0.1638, 0.9454, 0.6146], ["O", 0.1691, 0.774, 0.9054], ["O", 0.9421, 0.8191, 0.4894], ["B", 0.9652, 0.1286, 0.673], ["O", 0.0894, 0.7821, 0.7356], ["O", 0.8498, 0.6452, 0.8365], ["O", 0.2556, 0.1398, 0.6328], ["B", 0.3796, 0.5974, 0.8591], ["O", 0.7658, 0.0821, 0.4866], ["O", 0.2384, 0.6159, 0.5], ["O", 0.1248, 0.5325, 0.6232], ["O", 0.809, 0.1066, 0.9067], ["B", 0.8766, 0.3639, 0.5297], ["Hf", 0.2198, 0.6538, 0.722], ["O", 0.0794, 0.2615, 0.9081], ["O", 0.393, 0.6888, 0.6177], ["B", 0.0244, 0.8337, 0.7085], ["O", 0.809, 0.2753, 0.4536], ["B", 0.3516, 0.1992, 0.8628], ["Hf", 0.9859, 0.8927, 0.6146], ["O", 0.7702, 0.468, 0.9558], ["O", 0.965, 0.8843, 0.6816], ["O", 0.1824, 0.3921, 0.8616], ["B", 0.5304, 0.7507, 0.8263], ["B", 0.2846, 0.4152, 0.8394], ["O", 0.988, 0.7101, 0.6249], ["O", 0.6326, 0.1328, 0.4175], ["B", 0.6716, 0.1851, 0.5685], ["O", 0.4046, 0.0988, 0.8409], ["B", 0.048, 0.4872, 0.7038], ["B", 0.5271, 0.3613, 0.5502], ["O", 0.6184, 0.627, 0.9899], ["O", 0.8641, 0.2394, 0.5219], ["O", 0.9661, 0.3924, 0.7016], ["B", 0.1977, 0.1008, 0.4515], ["B", 0.047, 0.6165, 0.6406], ["B", 0.5117, 0.5218, 0.6801], ["O", 0.6789, 0.3363, 0.9055], ["O", 0.6527, 0.7404, 0.8346], ["O", 0.4218, 0.9358, 0.5125], ["O", 0.0744, 0.1121, 0.7889], ["O", 0.1146, 0.6178, 0.4165], ["B", 0.8106, 0.1953, 0.4882], ["B", 0.8366, 0.4353, 0.6013], ["B", 0.8733, 0.3935, 0.4596], ["B", 0.8319, 0.0012, 0.9245], ["O", 0.302, 0.7417, 0.446], ["O", 0.9265, 0.4433, 0.4285], ["B", 0.9212, 0.7969, 0.9264], ["B", 0.3963, 0.2139, 0.9348], ["O", 0.9063, 0.9099, 0.9089], ["B", 0.9764, 0.3075, 0.9258], ["B", 0.2182, 0.684, 0.5333], ["O", 0.6025, 0.6706, 0.5966], ["B", 0.3388, 0.38, 0.595], ["O", 0.406, 0.2484, 0.8959], ["O", 0.0416, 0.0911, 0.6422], ["O", 0.443, 0.331, 0.5787], ["O", 0.8795, 0.4393, 0.4969], ["O", 0.4647, 0.9911, 0.4475], ["B", 0.9258, 0.6976, 0.8635], ["B", 0.2501, 0.8022, 0.9353], ["B", 0.9937, 0.2081, 0.8042], ["O", 0.0371, 0.5958, 0.6829], ["B", 0.4889, 0.7228, 0.5933], ["O", 0.2692, 0.4632, 0.5744], ["B", 0.1529, 0.2785, 0.8769], ["O", 0.4602, 0.2796, 0.9625], ["Hf", 0.7622, 0.2261, 0.8621], ["O", 0.8881, 0.3674, 0.9048], ["O", 0.4891, 0.8238, 0.7965], ["O", 0.9588, 0.2883, 0.9653], ["B", 0.801, 0.1117, 0.6256], ["O", 0.2469, 0.2152, 0.4456], ["O", 0.5546, 0.4456, 0.4573], ["O", 0.2172, 0.267, 0.6897], ["O", 0.3614, 0.3163, 0.8283], ["O", 0.334, 0.7118, 0.9456], ["O", 0.2201, 0.1768, 0.8629], ["O", 0.911, 0.8981, 0.4246], ["O", 0.7477, 0.407, 0.686], ["O", 0.1742, 0.9135, 0.8511], ["B", 0.7708, 0.3927, 0.9229], ["B", 0.1619, 0.058, 0.6308], ["B", 0.8983, 0.8611, 0.5252], ["O", 0.9704, 0.8651, 0.5569], ["O", 0.0331, 0.75, 0.8504], ["O", 0.5114, 0.4639, 0.527], ["O", 0.0046, 0.1393, 0.7107], ["O", 0.8329, 0.9993, 0.6131], ["B", 0.8775, 0.8211, 0.4548], ["O", 0.7338, 0.5042, 0.5989], ["O", 0.1466, 0.6389, 0.563], ["O", 0.2717, 0.797, 0.5371], ["B", 0.3309, 0.5891, 0.9334], ["O", 0.6264, 0.1197, 0.8394], ["O", 0.6183, 0.6099, 0.4106], ["B", 0.3298, 0.6569, 0.4751], ["O", 0.0091, 0.3148, 0.7839], ["O", 0.3108, 0.3504, 0.6332], ["B", 0.7145, 0.4364, 0.7935], ["O", 0.1201, 0.6268, 0.9921], ["O", 0.447, 0.6979, 0.8523], ["O", 0.6306, 0.2896, 0.5485], ["O", 0.0812, 0.0772, 0.4375], ["B", 0.8649, 0.3966, 0.6744], ["O", 0.6244, 0.128, 0.9921], ["O", 0.898, 0.4071, 0.6356], ["O", 0.1433, 0.4803, 0.7303], ["O", 0.7769, 0.9028, 0.5265], ["O", 0.4742, 0.8095, 0.565], ["B", 0.352, 0.6703, 0.6549], ["O", 0.7803, 0.745, 0.4482]]}, "structure_after_r2scan": {"lattice_angstrom": [[10.88, 0.0, 0.0], [0.0, 10.88, 0.0], [0.0, 0.0, 33.638]], "sites_fractional": [["Si", 0.0044, 0.9911, 0.4044], ["Si", 0.2843, 0.2836, 0.4018], ["Si", 0.012, 0.5157, 0.3955], ["Si", 0.2236, 0.7083, 0.403], ["Si", 0.5222, 0.0283, 0.4032], ["Si", 0.7346, 0.2231, 0.4009], ["Si", 0.5096, 0.4878, 0.4086], ["Si", 0.7171, 0.7117, 0.4036], ["Si", 0.1302, 0.3731, 0.362], ["Si", 0.3798, 0.1308, 0.363], ["Si", 0.1328, 0.8697, 0.3655], ["Si", 0.38, 0.6134, 0.366], ["Si", 0.63, 0.3742, 0.3645], ["Si", 0.8836, 0.1189, 0.3642], ["Si", 0.6228, 0.8724, 0.3669], ["Si", 0.8698, 0.6303, 0.361], ["Si", 0.0008, 0.2498, 0.3233], ["Si", 0.2526, 0.0004, 0.3243], ["Si", 0.0014, 0.7541, 0.3231], ["Si", 0.2534, 0.501, 0.3225], ["Si", 0.5047, 0.2521, 0.3226], ["Si", 0.7488, 0.9963, 0.3246], ["Si", 0.4958, 0.7496, 0.325], ["Si", 0.7505, 0.4981, 0.3225], ["Si", 0.125, 0.125, 0.283], ["Si", 0.375, 0.375, 0.283], ["Si", 0.125, 0.625, 0.283], ["Si", 0.375, 0.875, 0.283], ["Si", 0.625, 0.125, 0.283], ["Si", 0.875, 0.375, 0.283], ["Si", 0.625, 0.625, 0.283], ["Si", 0.875, 0.875, 0.283], ["Si", 0.0, 0.0, 0.2426], ["Si", 0.25, 0.25, 0.2426], ["Si", 0.0, 0.5, 0.2426], ["Si", 0.25, 0.75, 0.2426], ["Si", 0.5, 0.0, 0.2426], ["Si", 0.75, 0.25, 0.2426], ["Si", 0.5, 0.5, 0.2426], ["Si", 0.75, 0.75, 0.2426], ["Si", 0.125, 0.375, 0.2021], ["Si", 0.375, 0.125, 0.2021], ["Si", 0.125, 0.875, 0.2021], ["Si", 0.375, 0.625, 0.2021], ["Si", 0.625, 0.375, 0.2021], ["Si", 0.875, 0.125, 0.2021], ["Si", 0.625, 0.875, 0.2021], ["Si", 0.875, 0.625, 0.2021], ["Si", 0.0, 0.25, 0.1617], ["Si", 0.25, 0.0, 0.1617], ["Si", 0.0, 0.75, 0.1617], ["Si", 0.25, 0.5, 0.1617], ["Si", 0.5, 0.25, 0.1617], ["Si", 0.75, 0.0, 0.1617], ["Si", 0.5, 0.75, 0.1617], ["Si", 0.75, 0.5, 0.1617], ["Si", 0.125, 0.125, 0.1213], ["Si", 0.375, 0.375, 0.1213], ["Si", 0.125, 0.625, 0.1213], ["Si", 0.375, 0.875, 0.1213], ["Si", 0.625, 0.125, 0.1213], ["Si", 0.875, 0.375, 0.1213], ["Si", 0.625, 0.625, 0.1213], ["Si", 0.875, 0.875, 0.1213], ["Si", 0.0016, 0.9962, 0.0801], ["Si", 0.2526, 0.2484, 0.0801], ["Si", 0.9989, 0.4978, 0.0797], ["Si", 0.2424, 0.7605, 0.0815], ["Si", 0.4946, 0.0003, 0.0812], ["Si", 0.7508, 0.2534, 0.0809], ["Si", 0.4995, 0.4993, 0.0816], ["Si", 0.7515, 0.7487, 0.0809], ["Si", 0.1302, 0.3741, 0.0388], ["Si", 0.3683, 0.1161, 0.0388], ["Si", 0.134, 0.8884, 0.0368], ["Si", 0.3649, 0.6267, 0.0446], ["Si", 0.6253, 0.3791, 0.0405], ["Si", 0.8763, 0.1269, 0.0413], ["Si", 0.6301, 0.8859, 0.0416], ["Si", 0.872, 0.6244, 0.0392], ["Si", 0.0228, 0.2263, 0.0016], ["Si", 0.2392, 0.0372, 0.9844], ["Si", 0.018, 0.7376, 0.0039], ["Si", 0.2252, 0.5323, 0.0012], ["Si", 0.5171, 0.2305, 0.006], ["Si", 0.7283, 0.0329, 0.0007], ["Si", 0.5273, 0.7227, 0.0144], ["Si", 0.723, 0.5243, 0.9994], ["B", 0.4865, 0.4984, 0.4854], ["O", 0.1105, 0.1185, 0.9837], ["O", 0.3164, 0.121, 0.9494], ["O", 0.6841, 0.572, 0.7979], ["O", 0.6453, 0.0779, 0.5507], ["O", 0.32, 0.7418, 0.7622], ["B", 0.3628, 0.8479, 0.7794], ["O", 0.2968, 0.9537, 0.7754], ["O", 0.5413, 0.4996, 0.7147], ["B", 0.6106, 0.5754, 0.6158], ["O", 0.2606, 0.02, 0.4713], ["O", 0.2929, 0.5079, 0.958], ["O", 0.4774, 0.2087, 0.7896], ["O", 0.9082, 0.7047, 0.9002], ["O", 0.2334, 0.9177, 0.9536], ["O", 0.535, 0.5282, 0.6443], ["B", 0.1203, 0.8367, 0.8659], ["B", 0.1756, 0.5786, 0.5913], ["O", 0.2379, 0.7635, 0.6739], ["O", 0.7006, 0.2093, 0.6041], ["B", 0.3907, 0.8711, 0.5395], ["B", 0.6585, 0.4496, 0.7194], ["O", 0.6968, 0.4054, 0.7542], ["Hf", 0.0989, 0.2748, 0.7397], ["O", 0.9565, 0.791, 0.9633], ["O", 0.7763, 0.974, 0.9599], ["O", 0.3179, 0.5706, 0.8304], ["O", 0.2635, 0.2315, 0.7729], ["Hf", 0.2099, 0.0643, 0.8107], ["B", 0.5058, 0.1501, 0.8245], ["B", 0.7146, 0.022, 0.5228], ["O", 0.8681, 0.4175, 0.566], ["O", 0.379, 0.3911, 0.4129], ["B", 0.381, 0.9875, 0.4757], ["B", 0.2465, 0.2741, 0.655], ["O", 0.3732, 0.5669, 0.897], ["B", 0.7306, 0.6652, 0.8203], ["B", 0.3676, 0.2725, 0.7909], ["O", 0.3812, 0.6155, 0.6855], ["O", 0.4225, 0.6022, 0.4722], ["O", 0.8268, 0.185, 0.6604], ["O", 0.9124, 0.2044, 0.8362], ["O", 0.7167, 0.3693, 0.8233], ["O", 0.1443, 0.9722, 0.6147], ["O", 0.1711, 0.7876, 0.8997], ["O", 0.928, 0.8282, 0.491], ["B", 0.9457, 0.1582, 0.6714], ["O", 0.0748, 0.8089, 0.7378], ["O", 0.849, 0.6636, 0.8331], ["O", 0.2364, 0.166, 0.6333], ["B", 0.3868, 0.6211, 0.8605], ["O", 0.7484, 0.0871, 0.4879], ["O", 0.2318, 0.6325, 0.5051], ["O", 0.1142, 0.5637, 0.6265], ["O", 0.8032, 0.1121, 0.9052], ["B", 0.8568, 0.3723, 0.5292], ["Hf", 0.2043, 0.679, 0.7246], ["O", 0.0845, 0.3039, 0.9083], ["O", 0.3903, 0.7412, 0.6242], ["B", 0.0134, 0.8631, 0.7105], ["O", 0.8008, 0.275, 0.4534], ["B", 0.3356, 0.1868, 0.8715], ["Hf", 0.9671, 0.9168, 0.6151], ["O", 0.7691, 0.4788, 0.9563], ["O", 0.9572, 0.914, 0.683], ["O", 0.1823, 0.4198, 0.8571], ["B", 0.5318, 0.7729, 0.8253], ["B", 0.2842, 0.4502, 0.8349], ["O", 0.9696, 0.7353, 0.6268], ["O", 0.6288, 0.1299, 0.4166], ["B", 0.6471, 0.1917, 0.5676], ["O", 0.3883, 0.1092, 0.8436], ["B", 0.0324, 0.5132, 0.7051], ["B", 0.5025, 0.3687, 0.55], ["O", 0.6151, 0.6304, 0.9897], ["O", 0.8382, 0.248, 0.5234], ["O", 0.9489, 0.4214, 0.7007], ["B", 0.1933, 0.1031, 0.4504], ["B", 0.0322, 0.6452, 0.6433], ["B", 0.4889, 0.5453, 0.6812], ["O", 0.6698, 0.3486, 0.9068], ["O", 0.6569, 0.7667, 0.8256], ["O", 0.4273, 0.9554, 0.5121], ["O", 0.0563, 0.1349, 0.7868], ["O", 0.1099, 0.6129, 0.4156], ["B", 0.7929, 0.2006, 0.4888], ["B", 0.8112, 0.4511, 0.6005], ["B", 0.8687, 0.391, 0.4586], ["B", 0.8285, 0.0073, 0.9236], ["O", 0.2812, 0.7454, 0.4467], ["O", 0.9268, 0.4348, 0.4274], ["B", 0.9237, 0.804, 0.9249], ["B", 0.3868, 0.2183, 0.9402], ["O", 0.9047, 0.9178, 0.9079], ["B", 0.974, 0.3267, 0.926], ["B", 0.2184, 0.7096, 0.5364], ["O", 0.5923, 0.6899, 0.6004], ["B", 0.3301, 0.4079, 0.5994], ["O", 0.3944, 0.2485, 0.8999], ["O", 0.0201, 0.1206, 0.6401], ["O", 0.4274, 0.3499, 0.5822], ["O", 0.8727, 0.4416, 0.4955], ["O", 0.4619, 0.9832, 0.445], ["B", 0.9272, 0.7153, 0.8599], ["B", 0.2428, 0.8135, 0.9326], ["B", 0.9769, 0.2305, 0.804], ["O", 0.0229, 0.6247, 0.6854], ["B", 0.4851, 0.7556, 0.5976], ["O", 0.2711, 0.5028, 0.5807], ["B", 0.1534, 0.3133, 0.8758], ["O", 0.4538, 0.2875, 0.9657], ["Hf", 0.7503, 0.2384, 0.864], ["O", 0.8793, 0.3758, 0.9046], ["O", 0.4723, 0.8492, 0.7995], ["O", 0.9555, 0.2971, 0.9645], ["B", 0.7786, 0.1317, 0.6258], ["O", 0.2377, 0.2186, 0.4436], ["O", 0.5497, 0.4413, 0.4565], ["O", 0.2102, 0.284, 0.6928], ["O", 0.3614, 0.3652, 0.8184], ["O", 0.3228, 0.722, 0.9448], ["O", 0.211, 0.2028, 0.8624], ["O", 0.9041, 0.9005, 0.4251], ["O", 0.7319, 0.4466, 0.686], ["O", 0.1643, 0.9413, 0.8492], ["B", 0.7642, 0.4029, 0.924], ["B", 0.1416, 0.0858, 0.6303], ["B", 0.8813, 0.8732, 0.5257], ["O", 0.9528, 0.889, 0.5578], ["O", 0.0299, 0.7739, 0.8458], ["O", 0.4813, 0.464, 0.5245], ["O", 0.9874, 0.1706, 0.7087], ["O", 0.8101, 0.0167, 0.6155], ["B", 0.8686, 0.8244, 0.4552], ["O", 0.7, 0.5059, 0.5991], ["O", 0.1471, 0.6756, 0.568], ["O", 0.2776, 0.8195, 0.5372], ["B", 0.3288, 0.6001, 0.9329], ["O", 0.6104, 0.1337, 0.8426], ["O", 0.6155, 0.6079, 0.4111], ["B", 0.3122, 0.6595, 0.4749], ["O", 0.9902, 0.3383, 0.7838], ["O", 0.2961, 0.3749, 0.6368], ["B", 0.7012, 0.4464, 0.7934], ["O", 0.1156, 0.6288, 0.9904], ["O", 0.468, 0.7123, 0.8546], ["O", 0.599, 0.2895, 0.5462], ["O", 0.0772, 0.0729, 0.4378], ["B", 0.8483, 0.4297, 0.6739], ["O", 0.6216, 0.1326, 0.9902], ["O", 0.8793, 0.4366, 0.6347], ["O", 0.128, 0.5018, 0.7313], ["O", 0.7576, 0.9072, 0.527], ["O", 0.4758, 0.8358, 0.5672], ["B", 0.3395, 0.7092, 0.6589], ["O", 0.7758, 0.7442, 0.4479]]}, "definitions": "The barrier for holes is the channel's valence edge less the insulator's, and that for electrons is the insulator's conduction edge less the channel's. By our own rule, the glass's valence edge passes over one filled level for every 20 anions, which in oxides usually puts it 0.2 to 0.7 eV under the highest, and with nitrogen can put it further. Its conduction edge passes over up to as many empty levels that are spread over fewer than ten atoms.", "run_times": ["r²SCAN and HSE06 on the channel's crystal in our DFT code (8 atoms): 26 s on 16 vCPUs (Intel Xeon).", "melt, quench and vibrations of the glass with PET-MAD, 6 runs (125 atoms): 3,006 to 3,530 s each on 4 vCPUs (AMD EPYC, Intel Xeon).", "r²SCAN relaxation of the glass in our DFT code, 6 runs (125 atoms): 363 to 659 s each on 16 vCPUs (AMD EPYC).", "levels of the glass in our DFT code, once with HSE06 and twice with dielectric-dependent PBE0, 6 runs (125 atoms): 236 to 703 s each on 16 vCPUs (AMD EPYC, Intel Xeon).", "melt and quench of the insulator on the channel with PET-MAD, 10 runs (244 atoms): 592 to 1,449 s each on 16 vCPUs (AMD EPYC, Intel Xeon).", "r²SCAN relaxation of the stack in our DFT code, 10 runs (244 atoms): 160 to 281 s each on 16 vCPUs (AMD EPYC, Intel Xeon)."]}